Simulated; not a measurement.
{"formula": "RbCeHgSe3", "space_group": "Cmcm", "property": "Bader charges", "method": {"name": "r²SCAN+rVV10, with Bader's analysis of the density", "program": "our DFT code", "known_error": "In our tests on over 100 crystals, our DFT code's and VASP's mean charges of an element differed by 0.01 e in the median, and by about 0.3 e at most, in perchlorates, where our DFT code's match a calculation with all the electrons."}, "notes": ["A Bader charge is not an oxidation state: in a salt it's usually smaller, and in an alloy it also counts how the atoms share the space.", "Our own script averages the atoms' charges, and gives any maximum of the density on a bond between two like atoms of a non-metal or metalloid to those atoms.", "The values leave out spin–orbit coupling.", "The remaining notes are on the crystal's structure and ground state.", "r²SCAN leaves the 4f electron of trivalent Ce at the Fermi level, which can make an insulator a metal. A partly filled 4f shell has several states in r²SCAN, and a calculation can end in one that is up to 0.1 eV per atom above the lowest.", "Beside the open 4f shell of trivalent Ce, Eu or Yb, the gap in r²SCAN+rVV10 usually opens at the 4f levels, and was 4 to 8 times too narrow in our tests on five oxides.", "r²SCAN+rVV10 can choose the wrong magnetic order, or give one to a crystal that really has none."], "caution": "The crystal's structure or ground state is in some doubt; see the notes after the results.", "values": {"mean_charges_e": {"Rb": 0.82, "Ce": 1.81, "Hg": 0.22, "Se": -0.95}, "mean_basin_volumes_Å3": {"Rb": 28.4, "Ce": 21.0, "Hg": 24.7, "Se": 36.9}}, "structure": {"cell": {"a": 4.37, "b": 14.964, "c": 11.31}, "sites": [["Rb", "4c", 0, 0.2542, 0.25], ["Ce", "4a", 0, 0, 0], ["Hg", "4c", 0, 0.5437, 0.25], ["Se", "4c", 0, 0.9314, 0.25], ["Se", "8f", 0, 0.3681, 0.5513]], "relaxed_in": "r²SCAN+rVV10", "starting_structure": "a calculated one, made by putting other elements into a structure from the Materials Project or the Crystallography Open Database and relaxing it with the learned potential PET-OMat"}, "ground_state": {"method": "r²SCAN+rVV10", "program": "our DFT code", "energy_above_hull_meV_per_atom": 0, "magnetic_order": "antiferromagnetic", "kind_of_order_is_decided_in_this_method": false}, "notes_on_the_results": {"notes": ["The remaining notes are on the crystal's structure and ground state.", "The magnetic order is undecided, since the lowest states are too close to rank with confidence."]}, "run_times": {"this_property": ["Our DFT code, r²SCAN+rVV10 single point with Bader charges (12 atoms, 120 k-points, spin-polarised): 2.1 min on 16 vCPUs (Intel Xeon)."]}}